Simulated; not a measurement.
{"formula": "Hf(SeO4)2", "space_group": "P-3m1", "property": "relaxed structure and formation energy", "method": {"name": "r²SCAN+rVV10", "program": "dft", "known_error": "On layered crystals in our tests, it missed measured formation enthalpies by 0.08 eV per atom and volumes by 1.9% on average. Its competing phases and elements may have used any of our builds. Put on one zero, their energies agreed within 0.13 meV per atom in nine of ten, but about one magnetic run in fifty ended in another state."}, "notes": ["A learned potential took the relaxation's first steps, and DFT finished it. No distortion of lower symmetry was looked for, except any that an order of spins or orbitals brings, so the crystal may be unstable against one.", "The values with spin–orbit coupling rest on a further run, with no atom moved. All the others leave it out.", "The hull is built from a list of measured and predicted phases of these elements, in the same method. Most of those were relaxed by a learned potential and then loosely by DFT, which in a few left the potential's cell as it was.", "In our tests the cohesive energies of 22 transition metals missed by 0.4 eV per atom on average, and a compound carries its elements' errors in proportion.", "A label such as O1 counts that element's sites, in the structure's order.", "The formation energy is relative to hcp Hf, trigonal Se and O₂ molecules.", "Our list of phases has no other structure of this formula, so none was compared.", "The gap in r²SCAN+rVV10 is typically 20 to 30% too narrow, by our tests."], "structure": {"cell": {"a": 5.508, "c": 6.041}, "sites": [["Hf", "1a", 0, 0, 0], ["Se", "2d", "1/3", "2/3", 0.3022], ["O", "2d", "1/3", "2/3", 0.5655], ["O", "6i", 0.1741, 0.8259, 0.1965]], "relaxed_in": "r²SCAN+rVV10", "before_relaxation": {"source": "a calculated one from the Alexandria database", "space_group": "P-3m1", "cell": {"a": 5.569, "c": 6.557}, "sites": [["Hf", "1a", 0, 0, 0], ["Se", "2d", "1/3", "2/3", 0.2827], ["O", "2d", "1/3", "2/3", 0.5288], ["O", "6i", 0.1732, 0.8268, 0.1823]]}}, "values": {"formation_energy_eV_per_atom": -1.49, "energy_above_hull_meV_per_atom": 31, "cohesive_energy_eV_per_atom": 4.66, "band_gap_eV": 4.55, "gap_is_direct": true, "least_direct_gap_eV": 4.55, "density_g_per_cm3": 4.86, "volume_Å3_per_atom": 14.43, "magnetic_order": "none", "formation_energy_with_spin_orbit_eV_per_atom": -1.487, "band_gap_with_spin_orbit_eV": 4.54, "least_direct_gap_with_spin_orbit_eV": 4.54, "dimensions_of_bonding": 2, "is_polar": false, "nearest_neighbours_Å": {"Se–O": 1.59, "Hf–O": 2.04}, "neighbours": {"Hf": "6 O at 2.04 Å [HfO₆ octahedron]", "Se": "4 O (1 at 1.59 and 3 at 1.65 Å) [SeO₄ tetrahedron, angles 106 to 113°]", "O1": "1 Se at 1.59 Å", "O2": "1 Se at 1.65 Å and 1 Hf at 2.04 Å (Se–O–Hf 167°)"}, "lowest_mixture_of_other_formulas": [{"formula": "Hf(SeO3)2", "space_group": "P2_1/c", "share_of_atoms": 0.818, "formation_energy_eV_per_atom": -1.845, "structure_is_by_analogy": true}, {"formula": "O2", "space_group": "C2/m", "share_of_atoms": 0.182, "formation_energy_eV_per_atom": -0.068, "structure_is_from": "the Materials Project"}], "energy_above_that_mixture_meV_per_atom": 31}, "notes_on_the_results": {"notes": ["Through its 6 O, Hf shares corners with 6 Se. Through its 4 O, Se shares corners with 3 Hf.", "The strongest bonds, judged by their lengths, form layers, and the shortest contact between those is O–O at 3.11 Å.", "No moments survive from a start with parallel spins.", "The band gap is direct, at Γ. The valence bands are as high at a point near k = (0, 0.13, 0.14), to within 0.01 eV. Here k is in the reciprocal axes of the conventional cell."]}, "run_times": {"relaxation_and_ground_state": ["The learned potential PET-MAD, first guess at the structure, which DFT may not use (11 atoms): 15 s on 4 vCPUs (AMD EPYC).", "r²SCAN+rVV10 single point, 2 runs (11 atoms): 8 s (48 k-points) and 11 s (4×4×4 k-mesh, spin-polarised) on 4 vCPUs (AMD EPYC).", "r²SCAN+rVV10 relaxation (11 atoms, 4×4×4 k-mesh, 8 steps): 16 s on 4 vCPUs (AMD EPYC).", "r²SCAN+rVV10 relaxation (11 atoms, 288 k-points, 2 steps): 7 s on 16 vCPUs (AMD EPYC).", "r²SCAN+rVV10 single point with band energies, 2 runs (11 atoms, 4×4×4 k-mesh): 8 s (bands at 19 k-points) and 16 s (bands at 79 k-points) on 4 vCPUs (AMD EPYC).", "r²SCAN+rVV10+SOC single point with band energies (11 atoms, 48 k-points, bands at 9 k-points): 7 s on 16 vCPUs (AMD EPYC).", "Together these used 8.7 vCPU-minutes."]}}